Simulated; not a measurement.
{"formula": "Ba3CaCuSi6O17", "space_group": "Ama2", "property": "band gap", "method": {"name": "HSE06, without phonons or spin–orbit coupling", "program": "dft", "known_error": "In our tests on nine magnetic oxides of copper, HSE06's gap was always wider than the measured one, by 1.4 eV on average."}, "notes": ["The least direct gap is taken within one spin.", "HSE06's band edges were sought on its k-mesh, at points where the ground state's bands lie at or near their edges, and where its own levels pointed to a narrower gap. So a place that symmetry doesn't fix is usually taken from those bands, and is only rough.", "Excitations within a partly filled d shell can absorb light far below this gap.", "Coordinates of k are in the reciprocal axes of the conventional cell.", "The remaining notes are on the crystal's structure and ground state.", "r²SCAN can choose the wrong magnetic order, or give one to a crystal that really has none."], "caution": "The crystal's structure or ground state is in some doubt; see the notes after the results.", "structure": {"cell": {"a": 16.082, "b": 7.091, "c": 14.411}, "sites": [["Ba", "4b", 0.25, 0.0331, 0], ["Ba", "8c", 0.113, 0.2583, 0.2541], ["Ca", "4a", 0, 0, 0.0086], ["Cu", "4a", 0, 0, 0.5317], ["Si", "4b", 0.25, 0.0198, 0.4218], ["Si", "4b", 0.25, 0.0386, 0.6271], ["Si", "8c", 0.089, 0.2653, 0.8797], ["Si", "8c", 0.0942, 0.2838, 0.6665], ["O", "4b", 0.25, 0.1288, 0.5224], ["O", "4b", 0.25, 0.1735, 0.343], ["O", "4b", 0.25, 0.3163, 0.1352], ["O", "8c", 0.0056, 0.3054, 0.9387], ["O", "8c", 0.0096, 0.193, 0.6268], ["O", "8c", 0.0743, 0.3507, 0.7745], ["O", "8c", 0.1081, 0.0443, 0.8844], ["O", "8c", 0.1203, 0.4667, 0.6092], ["O", "8c", 0.1671, 0.1226, 0.678], ["O", "8c", 0.1692, 0.3806, 0.923]], "relaxed_in": "r²SCAN", "starting_structure": "a calculated one from the Materials Project"}, "values": {"band_gap_eV": 4.41, "gap_type": "between opposite spins", "valence_top_at": "near k = (0, 0.43, 0)", "conduction_bottom_at": "zone-boundary point k = (0, 0, 1)", "least_direct_gap_eV": 4.99, "least_direct_gap_at": "near k = (0, 0.43, 0)", "sizes_of_the_largest_moments_within_atomic_spheres_μB": {"Cu": 0.76}}, "ground_state": {"method": "r²SCAN", "program": "dft", "energy_above_hull_meV_per_atom": 9, "band_gap_eV": 2.01, "magnetic_order": "ferromagnetic", "kind_of_order_is_decided_in_this_method": false}, "notes_on_the_results": {"notes": ["The valence top is in the majority spin, and the conduction bottom in the other.", "The remaining notes are on the crystal's structure and ground state.", "The magnetic order is undecided, since the lowest states are too close to rank with confidence. The spins lie 7.1 Å or more apart and hardly couple, so they would be paramagnetic at all but the lowest temperatures."]}, "run_times": {"this_property": ["HSE06 single point with band energies (56 atoms, 12 k-points, bands at 5 k-points, spin-polarised): 2.8 min on 32 vCPUs (AMD EPYC)."]}}